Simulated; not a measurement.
{"formula": "CuNi2S3", "space_group": "Fdd2", "property": "band gap", "method": {"name": "HSE06, without phonons or spin–orbit coupling", "program": "dft", "known_error": "In our tests HSE06 left no gap in two magnets that are measured to have one of about 1 eV or more."}, "notes": ["The calculation keeps the crystal's symmetry, so it could miss a gap that needs orbitals or charges to order, or atoms to pair.", "The remaining notes are on the crystal's structure and ground state.", "Without a U, r²SCAN can turn an insulating sulfide or selenide with moments into a metal, as r²SCAN did GaV₄S₈ in our tests, though most such metals had no gap in HSE06 either.", "r²SCAN can give a metal moments that are too large, or that the real one lacks, and can choose the wrong order."], "structure": {"cell": {"a": 7.291, "b": 21.389, "c": 10.209}, "sites": [["Cu", "16b", -0.002, 0.1664, 0], ["Ni", "8a", 0, 0, 0.4933], ["Ni", "8a", 0, 0, 0.9953], ["Ni", "16b", 0.003, 0.3362, 0.0013], ["S", "16b", 0.0012, 0.2531, 0.1268], ["S", "16b", 0.0041, 0.0804, 0.6244], ["S", "16b", 0.0088, 0.4197, 0.6266]], "relaxed_in": "r²SCAN", "starting_structure": "a calculated one from the Alexandria database"}, "values": {"band_gap_eV": 0.0}, "ground_state": {"method": "r²SCAN", "program": "dft", "energy_above_hull_meV_per_atom": 43, "band_gap_eV": 0.0, "magnetic_order": "ferrimagnetic"}, "notes_on_the_results": {"notes": ["Neither spin has a gap at the Fermi level in HSE06."]}, "run_times": {"this_property": ["HSE06 single point with band energies, 2 runs (24 atoms, 63 k-points, bands at 12 k-points, spin-polarised): 6.1 to 7.4 min each on 32 vCPUs (Intel Xeon).", "PBEsol+U single point, 4 runs (24 atoms, 9 k-points, spin-polarised): 20 to 22 s each on 4 vCPUs (Intel Xeon), summing to 84 s.", "PBEsol+U search for the lowest filling of the orbitals (24 atoms, 9 k-points, spin-polarised, light settings): 2.4 min on 4 vCPUs (Intel Xeon).", "Together these used 7.5 vCPU-hours."]}}